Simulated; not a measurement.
{"material": "amorphous Hf₆₀Y₂₂Al₁₈ oxynitride with 20% N", "nominal_atomic_percent": {"Al": 6.83, "Hf": 22.76, "N": 12.41, "O": 49.66, "Y": 8.34}, "how_its_cells_were_made": "The learned potential PET-MAD-S 1.6 cooled 6 melts of about 100 atoms (starting temperature 4200 to 4500 K) at 92 to 99 K/ps, with its pressure corrected to DFT's, to 45% of their starting temperature, and then to 300 K in a few ps. VASP, in r²SCAN+rVV10 without spin, then relaxed each glass's atoms and volume at 0 K. Springs kept the hot anions from pairing. So fast a quench leaves more disorder than a real glass has, and the composition may really crystallise or unmix.", "cell": "Number 3 of 6. One cell's values scatter about the glass's.", "atoms_in_the_cell": {"Al": 6, "Hf": 23, "N": 12, "O": 49, "Y": 8}, "structure": {"method": "A learned potential's quench, last relaxed in r²SCAN+rVV10 by our DFT code.", "cubic_cell_side_angstrom": 10.664, "positions_angstrom": {"Al": [[10.39, 4.09, 2.3], [3.59, 6.38, 2.98], [1.73, 7.42, 1.2], [8.28, 2.72, 4.49], [10.5, 6.71, 9.26], [7.69, 3.69, 1.71]], "Hf": [[3.39, 3.23, 5.17], [7.84, 4.24, 9.08], [9.52, 1.17, 2.34], [5.33, 2.76, 10.49], [4.35, 10.02, 0.57], [5.74, 10.26, 8.2], [2.23, 0.64, 2.21], [6.76, 8.35, 2.84], [9.1, 1.44, 7.63], [10.65, 2.58, 10.29], [5.93, 2.34, 6.84], [2.19, 4.95, 10.08], [0.93, 1.17, 5.16], [9.01, 6.95, 1.27], [2.98, 7.86, 8.58], [0.63, 9.03, 6.74], [8.75, 6.56, 6.16], [7.9, 7.67, 8.87], [2.68, 3.79, 2.19], [5.38, 5.6, 7.61], [0.06, 8.67, 3.29], [7.38, 0.47, 0.05], [0.73, 3.83, 7.24]], "N": [[5.35, 0.65, 10.0], [1.0, 4.04, 0.82], [7.12, 0.53, 7.05], [7.56, 5.57, 7.47], [2.2, 2.13, 3.71], [9.19, 2.79, 1.09], [2.98, 6.12, 1.3], [8.82, 8.57, 2.81], [1.95, 10.15, 5.74], [5.82, 3.63, 8.62], [3.83, 4.67, 3.67], [10.6, 0.9, 8.95]], "O": [[1.44, 9.15, 1.67], [9.06, 10.53, 0.89], [10.32, 2.36, 6.27], [0.25, 7.02, 2.11], [2.61, 0.16, 10.63], [1.07, 4.68, 3.31], [4.94, 6.74, 6.0], [7.97, 1.01, 3.84], [8.91, 5.12, 2.09], [9.65, 3.42, 8.55], [7.65, 8.32, 6.98], [3.89, 4.06, 0.23], [10.24, 5.19, 6.07], [2.12, 2.19, 6.51], [6.71, 4.39, 0.36], [0.6, 1.21, 1.1], [6.62, 2.03, 1.34], [3.69, 5.95, 8.86], [9.65, 8.1, 10.28], [4.49, 1.09, 7.59], [7.83, 1.94, 9.36], [2.29, 4.63, 6.23], [5.08, 4.13, 6.13], [0.78, 5.37, 8.62], [8.93, 5.88, 9.91], [4.31, 8.98, 7.58], [1.79, 3.07, 9.03], [7.78, 2.9, 6.15], [4.1, 8.3, 10.36], [9.86, 10.5, 6.26], [9.85, 2.82, 3.64], [9.87, 7.51, 7.8], [10.46, 7.86, 5.14], [7.07, 7.31, 1.05], [7.58, 6.87, 4.53], [4.98, 1.9, 5.02], [3.84, 10.16, 2.58], [7.14, 3.66, 3.45], [2.11, 7.53, 6.75], [1.55, 9.35, 8.57], [3.82, 1.97, 1.66], [6.11, 6.84, 9.16], [1.42, 7.17, 10.11], [0.31, 0.09, 3.42], [2.6, 7.52, 3.88], [5.93, 9.51, 4.34], [6.28, 9.97, 1.59], [5.27, 6.89, 2.85], [7.27, 9.52, 9.45]], "Y": [[3.84, 8.68, 5.35], [2.4, 0.92, 8.34], [5.96, 5.36, 4.45], [1.31, 6.04, 4.99], [5.16, 6.26, 0.36], [7.86, 9.87, 5.46], [0.33, 9.94, 10.43], [5.59, 0.98, 3.15]]}}, "density": {"method": "The volume that VASP's r²SCAN+rVV10 gave after the learned potential's quench.", "known_error": "It was 4% from the measured density (root mean square) in 45 oxide glasses and dense films.", "g_per_cm3": 8.12}, "thermal_conductivity": {"method": "Calculated by the harmonic theory of Allen and Feldman, in r²SCAN+rVV10 without spin, by our plane-wave PAW DFT code. That relaxed the cell's atoms again at its volume, to 0.003 eV/Å, and found its force constants by perturbation theory, at 500 eV and Γ. They were interpolated to 4×4×4 wavevectors, with the long-ranged forces of the Born charges. A mode's diffusivity sums its couplings to the others by the heat flux, and we gave that sum's delta function a Gaussian's standard deviation of 1.2 meV, which is four spacings of the lower half of the modes. The modes have Bose–Einstein statistics, and the structure is frozen at every temperature. Anharmonicity, the long free paths of sound waves, any electrons' heat and a film's interfaces are left out.", "known_error": "It usually reads low, and it failed its check on films. For about 55 bulk oxide glasses at room temperature, it gave a median 0.8 of the measured value, and 0.65 to 1.1 for eight in ten. About a quarter of those were measured as diffusivities, which we multiplied by our own heat capacities. For 19 oxide and nitride films the median was 0.8 too, but that range was 0.5 to 1.6, and it predicted the changes between one laboratory's films no better than assuming none. In–Zn and In–Ga–Zn oxides read 0.45 to 0.75, and no oxide of Hf or Zr could be checked. Other temperatures are nearly unchecked, and the cold values can be much lower still, as Si₃N₄'s was at 100 K.", "at_300_k_w_per_m_k": 0.814, "along_x_y_and_z_at_300_k_w_per_m_k": [0.833, 0.814, 0.794], "by_temperature_w_per_m_k": {"100 K": 0.39, "150 K": 0.545, "200 K": 0.664, "250 K": 0.751, "300 K": 0.814, "400 K": 0.892, "500 K": 0.936, "600 K": 0.962}}, "dielectric_response": {"method": "Perturbation theory in r²SCAN+rVV10 by our DFT code, on a shifted 2×2×2 mesh, with the ions' part from the harmonic modes at Γ. One soft mode can dominate that part in a cell.", "known_error": "These weren't themselves checked against measurements. In 356 oxide cells both constants were a median 2% above those of a method in VASP, whose static constant erred by about 25% against measured oxides. That one was 1.6 to 1.8 times too high for five of nine films with much La or Zr, and only 0.4 to 0.6 of the four highest measured constants, those of Nb₂O₅, SrTa₂O₆, LaLuO₃ and a bismuth borate.", "electronic_dielectric_constant": 4.72, "static_dielectric_constant": 21.2, "mean_born_charges_e": {"Al": 2.9, "Hf": 4.77, "N": -3.04, "O": -2.5, "Y": 4.0}}, "run_times": ["r²SCAN+rVV10 relaxation, perturbation theory with a field and Allen–Feldman sums in our DFT code (98 atoms): 742 s on 16 vCPUs (AMD EPYC)."]}